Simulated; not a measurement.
{"formula": "C4N5S3Cl3", "space_group": "P2_1/m", "property": "effective masses", "method": {"name": "r²SCAN+rVV10 without spin–orbit coupling or phonons, as the bare bands' conductivity masses, averaged over each edge's carriers at 300 K", "program": "The DFT code and BoltzTraP2 26.3.1", "known_error": "We have no test on crystals of molecules or on bands as narrow as its electrons', whose masses depend strongly on the functional, and whose real carriers often hop as small polarons."}, "notes": ["A carrier's mass is the harmonic mean over directions.", "The distance to the next band is the least at one k-point, among the states within 0.1 eV of the edge.", "Values are capped at 50 mₑ. A heavier mass is only rough, and the interpolation's noise can make it far too light.", "Coordinates of k are in the reciprocal axes of the conventional cell."], "caution": "Some of these results are doubtful; see the notes after them.", "values": {"electron_mass_mₑ": 3.3, "electron_masses_by_direction_mₑ": {"along [101]": 1.5, "along b": 4.7, "at 5° from [10−1]": "over 50"}, "electron_density_of_states_mass_mₑ": 5.6, "effective_density_of_conduction_states_at_300_K_per_cm3": 3.3e+20, "conduction_bottom_at": "near k = (0.35, 0, 0.19)", "distance_to_the_next_conduction_band_eV": 0.13, "hole_mass_mₑ": 1.9, "hole_masses_by_direction_mₑ": {"at 17° from [101]": 1.4, "along b": 1.4, "at 12° from [10−1]": 7.1}, "hole_density_of_states_mass_mₑ": 2.3, "effective_density_of_valence_states_at_300_K_per_cm3": 8.5e+19, "valence_top_at": "Γ", "distance_to_the_next_valence_band_eV": 0.38}, "structure": {"cell": {"a": 8.609, "b": 6.673, "c": 9.322, "beta": 111.35}, "sites": [["C", "2e", 0.0505, 0.25, 0.3736], ["C", "2e", 0.1313, 0.25, 0.6778], ["C", "2e", 0.254, 0.25, 0.6061], ["C", "2e", 0.927, 0.25, 0.4465], ["N", "2e", 0.1972, 0.25, 0.8312], ["N", "2e", 0.211, 0.25, 0.4518], ["N", "2e", 0.4109, 0.25, 0.7066], ["N", "2e", 0.9656, 0.25, 0.5954], ["N", "2e", 0.9854, 0.25, 0.2156], ["S", "2e", 0.0771, 0.25, 0.1031], ["S", "2e", 0.3975, 0.25, 0.8753], ["S", "2e", 0.7201, 0.25, 0.3167], ["Cl", "2e", 0.5961, 0.25, 0.4611], ["Cl", "4f", 0.2517, 0.0134, 0.1619]], "relaxed_in": "r²SCAN+rVV10", "starting_structure": "a measured one from the Crystallography Open Database"}, "ground_state": {"method": "r²SCAN+rVV10", "program": "dft", "energy_above_hull_meV_per_atom": 252, "magnetic_order": "none"}, "notes_on_the_results": {"notes": ["Electrons, whose edge lies at a point near k = (0.35, 0, 0.19): 1.48 mₑ along [101], 4.72 along b and 63 at 5° from [10−1], with a harmonic mean of 3.32. Their density-of-states mass, with all bands and valleys, is 5.62 mₑ. At the edge's own wavevector, the next band lies 0.26 eV higher. Among the states within 0.1 eV of the edge, that vertical distance falls to about 0.13 eV.", "HSE06 puts the conduction bottom at zone-boundary point k = (0, 0, 0.5), so the electrons' masses may differ from these.", "The remaining notes are on the crystal's structure and ground state.", "In our tests on crystals of molecules, so narrow a gap in r²SCAN+rVV10 was typically 25 to 40% narrower than HSE06's, which may itself be too narrow."]}, "run_times": {"this_property": ["r²SCAN+rVV10 single point with band energies, 6 runs (30 atoms, 24 k-points): from 7 s (bands at 1 k-point) to 69 s (bands at 320 k-points) on 16 vCPUs (Intel Xeon), summing to 3.4 min.", "BoltzTraP2, band interpolation and Boltzmann transport (30 atoms, 6 bands, 461 irreducible k-points): 3 s on 4 vCPUs (AMD EPYC).", "Together these used 54 vCPU-minutes."]}}